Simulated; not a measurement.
{"formula": "SrTiN2", "space_group": "P4/nmm", "property": "refractive index and optical absorption", "method": {"name": "r²SCAN by independent particles, moved to HSE06's gap, without excitons, local fields, phonons or spin–orbit coupling", "program": "dft", "known_error": "In our tests on 54 crystals with direct gaps over 1.2 eV, it missed the refractive index measured below the gap by 3% on average, while Abbe numbers were about a quarter too high, and absorption near the edge was often only half the measured."}, "notes": ["The onsets share the error of HSE06's gap. In our tests on 150 semiconductors to which it gave 1 to 4 eV, HSE06 missed the measured gap by 0.3 eV on average, and was up to about 1 eV too narrow in ionic ones.", "The remaining notes are on the crystal's structure and ground state.", "The gap in r²SCAN is typically 20 to 30% too narrow, by our tests."], "structure": {"origin_choice": 2, "cell": {"a": 3.879, "c": 7.706}, "sites": [["Sr", "2c", 0.25, 0.25, 0.3382], ["Ti", "2c", 0.25, 0.25, 0.9132], ["N", "2a", 0.75, 0.25, 0], ["N", "2c", 0.25, 0.25, 0.6765]], "relaxed_in": "r²SCAN", "starting_structure": "a calculated one from the Materials Project"}, "values": {"refractive_index_at_long_wavelengths": 2.59, "electronic_permittivity": 6.7, "refractive_index_at_589_nm": 2.89, "refractive_index_at_589_nm_by_polarisation": {"across c": 2.95, "along c": 2.81}, "birefringence_at_long_wavelengths": 0.074, "birefringence_at_589_nm": 0.14, "abbe_number": null, "onset_of_direct_absorption_at_1_per_μm_eV": 1.96, "onset_above_band_gap_eV": 0.0, "onset_of_direct_absorption_at_10_per_μm_eV": 3.3, "direct_absorption_at_589_nm_per_μm": 8.6, "efficiency_of_an_ideal_solar_cell_0.5_μm_thick_by_direct_absorption_percent": 23.6}, "ground_state": {"method": "r²SCAN", "program": "dft", "energy_above_hull_meV_per_atom": 0, "magnetic_order": "none"}, "notes_on_the_results": {"notes": ["Every transition is moved up by 0.78 eV, which makes the least direct gap 1.96 eV, as in HSE06. That is also its band gap.", "The transition across r²SCAN's least direct gap, at Γ, is allowed: its Kane energy 2|p|²/m is 2.7 eV, as a mean over polarisations (4.1 across c and 0.00 along c). That is summed over the 2 transitions within about 0.03 eV of the lowest.", "Some polarisation reaches 1 per μm at 1.96 eV, and at 3.24 eV all of them do, a spread of 1.28 eV. By axis, it is first reached at 1.96 eV across c and 3.24 eV along c.", "Up to 9 eV, the mean ε₂, smoothed, has peaks of 2.0 at 2.2 eV, 6.6 at 5.0 eV, 8.3 at 6.4 eV and 7.5 at 8.1 eV.", "Light of 589 nm lies above the direct gap, so the index there is the real part of a complex one, which we haven't tested and which can change fast with the wavelength. The mean index doesn't rise from 656 nm to 486, where it is 2.92 and 2.73, so it has no Abbe number.", "Sunlight (AM1.5G) offers 15.6 mA/cm² above the band gap of 1.96 eV, of which a film 500 nm thick on a mirror, with no reflection at its front, absorbs 15.4. With only the radiative loss of a perfect absorber with that gap, a film's efficiency would be 23.6%."]}, "run_times": {"this_property": ["HSE06 single point with band energies (8 atoms, 128 k-points, bands at 4 k-points): 24 s on 16 vCPUs (Intel Xeon).", "r²SCAN single point with independent-particle optics, 2 runs (8 atoms, 150 k-points): 6 s (1 k-point for the optics, 32 empty bands) and 1.7 min (46 empty bands) on 4 vCPUs (Intel Xeon).", "Together these used 14 vCPU-minutes."]}}